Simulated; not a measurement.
{"material": "amorphous C₅₃B₂₈Si₁₉ at 2.455 g/cm³", "nominal_atomic_percent": {"B": 28.0, "C": 53.0, "Si": 19.0}, "how_its_cells_were_made": "Learned potentials (NEPs) cooled 6 melts of about 100 atoms (starting temperature 3600 to 4200 K) at 7.9 to 36 K/ps, at the stated density. Of several coolings of each, the amorphous one of lowest energy was annealed by the learned potential PET-MAD. The amorphous ones were 1 from NEP89 and 5 from the NEP fitted to PBEsol. VASP, in r²SCAN+rVV10 without spin, then relaxed each glass's atoms at 0 K. Springs hindered gas molecules from forming while it was hot. The density is an input. So fast a quench leaves far more dangling bonds than a real film has, and the composition may really crystallise or unmix.", "cell": "Number 5 of 6. One cell's values scatter about the glass's.", "atoms_in_the_cell": {"B": 28, "C": 53, "Si": 19}, "structure": {"method": "A learned potential's quench, last relaxed in r²SCAN+rVV10 by our DFT code.", "cubic_cell_side_angstrom": 9.987, "positions_angstrom": {"B": [[4.33, 5.08, 5.71], [7.57, 3.69, 9.33], [4.63, 8.84, 9.19], [9.14, 4.37, 4.94], [5.11, 9.42, 3.51], [3.55, 6.19, 8.85], [1.02, 6.06, 2.23], [2.01, 6.15, 9.81], [3.56, 7.9, 5.69], [2.08, 9.6, 6.57], [8.67, 1.58, 8.93], [0.94, 7.38, 4.99], [4.53, 9.8, 7.21], [6.29, 1.93, 4.06], [1.68, 5.08, 4.15], [1.2, 1.47, 2.62], [1.97, 2.85, 2.0], [2.93, 9.12, 4.15], [3.74, 9.16, 1.54], [1.34, 8.06, 2.33], [0.6, 3.1, 3.21], [2.59, 4.42, 1.64], [8.82, 5.54, 0.52], [0.97, 1.14, 8.01], [7.1, 9.12, 7.91], [8.4, 5.96, 5.84], [1.76, 4.02, 5.72], [5.12, 1.53, 1.72]], "C": [[2.85, 4.92, 0.18], [4.28, 9.89, 4.67], [3.36, 9.29, 9.95], [5.66, 9.65, 8.36], [5.93, 4.5, 1.29], [8.22, 5.45, 4.21], [0.45, 7.4, 3.4], [2.85, 8.47, 2.67], [0.66, 3.93, 4.51], [5.94, 6.72, 9.54], [5.61, 2.52, 2.82], [8.71, 1.08, 4.09], [9.74, 1.09, 3.14], [8.48, 4.18, 6.31], [8.16, 6.84, 1.32], [3.71, 4.57, 9.02], [1.24, 4.31, 7.27], [8.41, 5.01, 9.08], [7.64, 1.15, 0.0], [2.18, 6.87, 8.4], [5.63, 6.82, 3.03], [1.19, 6.87, 0.88], [9.74, 6.97, 6.23], [6.82, 6.41, 6.38], [3.45, 3.63, 5.88], [8.14, 8.18, 8.68], [5.85, 3.91, 2.6], [2.05, 1.5, 1.43], [3.52, 6.4, 5.26], [2.44, 5.39, 2.81], [3.24, 0.7, 7.08], [4.72, 1.98, 0.29], [4.74, 7.17, 9.22], [4.75, 8.95, 5.93], [2.07, 6.03, 5.3], [6.19, 8.18, 3.64], [6.42, 3.14, 8.38], [9.68, 3.59, 2.03], [9.7, 1.99, 8.09], [9.73, 4.92, 1.62], [7.72, 9.31, 6.47], [7.35, 0.8, 3.69], [0.91, 9.57, 7.67], [0.68, 8.16, 0.63], [8.07, 2.56, 0.29], [6.19, 2.13, 5.63], [2.09, 8.6, 5.37], [8.96, 2.53, 1.37], [8.29, 0.23, 1.04], [5.88, 5.19, 5.87], [5.07, 9.96, 2.04], [9.08, 1.19, 1.81], [2.51, 1.64, 8.14]], "Si": [[1.79, 8.58, 9.09], [6.01, 1.36, 9.11], [7.6, 0.88, 5.58], [2.8, 3.51, 7.72], [6.45, 8.13, 5.59], [6.7, 3.66, 6.56], [8.79, 8.39, 0.45], [1.25, 6.12, 6.98], [9.54, 3.84, 7.72], [9.33, 8.52, 7.14], [7.42, 6.45, 8.25], [5.17, 3.7, 9.74], [3.7, 6.74, 3.29], [4.22, 1.75, 5.66], [6.38, 5.21, 3.97], [6.87, 9.56, 2.41], [6.38, 6.3, 1.37], [8.98, 6.44, 2.94], [3.09, 1.18, 9.92]]}}, "density": {"method": "It's an input.", "g_per_cm3": 2.45}, "pressure": {"method": "The static pressure at that density, in r²SCAN+rVV10 by our DFT code.", "known_error": "It was within 1.5 GPa of VASP's in 19 films. It depends on the quench, and isn't a prediction of a deposited film's stress.", "gpa": -5.2}, "thermal_conductivity": {"method": "Calculated by the harmonic theory of Allen and Feldman, in r²SCAN+rVV10 without spin, by our plane-wave PAW DFT code. That relaxed the cell's atoms again at its volume, to 0.003 eV/Å, and found its force constants by perturbation theory, at 500 eV and the k-point (¼, ¼, ¼). They were interpolated to 4×4×4 wavevectors. The long-ranged forces of the Born charges are left out in this cell, where the filled and empty levels at that k-point, which may be a defect's, lie within 0.5 eV, and the levels there are smeared by 0.05 eV. A mode's diffusivity sums its couplings to the others by the heat flux, and we gave that sum's delta function a Gaussian's standard deviation of 2 meV, which is four spacings of the lower half of the modes. The modes have Bose–Einstein statistics, and the structure is frozen at every temperature. Anharmonicity, the long free paths of sound waves, any electrons' heat and a film's interfaces are left out.", "known_error": "It failed its check, and can read far too low. For 17 films of silicon nitride, silicon and carbon at room temperature, it gave a median 0.7 of the measured value, and 0.4 to 1.0 for eight in ten. It told them apart no better than one constant does. Hydrogenated silicon came out at a third of the measured value, and a bulk diamond-like carbon at under a tenth. Three carbon films read 0.8 to 1.5 at room temperature, and 0.4 to 0.9 at 100 K.", "cautions": ["Some of these results are doubtful; see the notes after them."], "at_300_k_w_per_m_k": 1.29, "along_x_y_and_z_at_300_k_w_per_m_k": [1.31, 1.25, 1.29], "by_temperature_w_per_m_k": {"100 K": 0.463, "150 K": 0.761, "200 K": 0.993, "250 K": 1.16, "300 K": 1.29, "400 K": 1.45, "500 K": 1.54, "600 K": 1.59}, "notes_on_the_results": {"cautions": ["In this cell, halving or doubling the Gaussian changes the value at 100 K by 25%."]}}, "run_times": ["r²SCAN+rVV10 relaxation, perturbation theory and Allen–Feldman sums in our DFT code (100 atoms): 339 s on 16 vCPUs (AMD EPYC)."]}